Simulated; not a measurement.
{"formula": "Ba2NiF6", "space_group": "I4/mmm", "property": "dielectric response", "method": {"name": "r²SCAN+U (U = 2.4 eV on Ni) finite displacements for the vibrations and the Born charges, by forces and Berry phases, and HSE06 perturbation theory for the electronic permittivity, at 0 K, in its magnetic order and averaged over that order's domains", "program": "dft", "known_error": "In our tests of this method on magnetic insulators in which HSE06 gave a value, most of them with a U, the electronic permittivity was typically 5% from the measured one (12 crystals, whose mean errors reached 10%), and the static one typically 7% (15, many measured at room temperature, whose mean errors reached 21%)."}, "notes": ["Perturbation theory here doesn't take r²SCAN with spin, so the electronic permittivity is HSE06's, on the same structure.", "The indices and the reflectance, at normal incidence, hold well below the gap and above the vibrations, and the polarisability is by Clausius and Mossotti's relation. A single permittivity is a mean over directions, and the single index and the reflectance follow from the mean electronic permittivity. The principal indices are listed lowest first, and the birefringence is their spread.", "Tensors have x along a and y in the plane of a and b, and a Born tensor is that of the atom at its site's listed position, with a row for each direction of the field. An element's sites are numbered in the structure's order.", "The listed frequencies are harmonic, at Γ and transverse, with each degenerate set given once. Stability away from Γ wasn't calculated.", "The remaining notes are on the crystal's structure and ground state.", "A real form can lie above another if it is made at high pressure or temperature. DFT can also misrank two forms, as r²SCAN puts rutile above anatase, and hcp Co above bcc.", "In our tests on five chlorides and bromides, the gap in r²SCAN with a U was up to 1.5 eV too narrow. We have tested no fluoride, whose gap may be several eV too narrow.", "r²SCAN+U can choose the wrong magnetic order, or give one to a crystal that really has none."], "structure": {"cell": {"a": 4.075, "c": 16.151}, "sites": [["Ba", "4e", 0, 0, 0.3499], ["Ni", "2a", 0, 0, 0], ["F", "4c", 0, 0.5, 0], ["F", "4d", 0, 0.5, 0.25], ["F", "4e", 0, 0, 0.1201]], "relaxed_in": "r²SCAN+U (U = 2.4 eV on Ni)", "starting_structure": "a calculated one from the Materials Project"}, "values": {"static_permittivity": 12.1, "electronic_permittivity": 2.48, "ionic_permittivity": 9.58, "refractive_index": 1.58, "principal_refractive_indices": [1.567, 1.58, 1.58], "birefringence": 0.013, "reflectance_below_the_gap": 0.05, "electronic_polarisability_Å3_per_formula_unit": 10.6, "static_permittivity_tensor": [[12.0, 0, 0], [0, 12.0, 0], [0, 0, 12.1]], "electronic_permittivity_tensor": [[2.5, 0, 0], [0, 2.5, 0], [0, 0, 2.46]], "born_charges_e": [{"site": "Ba", "mean": 2.69, "tensor": [[2.71, 0, 0], [0, 2.71, 0], [0, 0, 2.64]]}, {"site": "Ni", "mean": 2.1, "tensor": [[2.1, 0, 0], [0, 2.1, 0], [0, 0, 2.09]]}, {"site": "F1", "mean": -1.2, "tensor": [[-0.88, 0, 0], [0, -1.73, 0], [0, 0, -0.98]]}, {"site": "F2", "mean": -1.34, "tensor": [[-1.3, 0, 0], [0, -1.3, 0], [0, 0, -1.43]]}, {"site": "F3", "mean": -1.2, "tensor": [[-1.16, 0, 0], [0, -1.16, 0], [0, 0, -1.28]]}], "infrared_active_frequencies_cm-1": [78, 83, 166, 210, 233, 249, 323, 414, 490], "permittivity_that_each_adds": [3.46, 2.58, 0.43, 2.17, 0.06, 0.3, 0.28, 0.23, 0.06], "other_optical_frequencies_cm-1": [80, 150, 168, 170, 236, 291, 433], "highest_polar_longitudinal_frequency_cm-1": 521}, "ground_state": {"method": "r²SCAN+U", "program": "dft", "energy_above_hull_meV_per_atom": 6, "magnetic_order": "antiferromagnetic"}, "notes_on_the_results": {"notes": ["Of the 9.58 that the ions add to the mean permittivity, 3.46 comes from the vibration at 78 cm⁻¹ (kinetic energy 42% F, 31% Ni and 27% Ba), 2.58 from that at 83 cm⁻¹ (45% F, 32% Ba and 23% Ni) and 2.17 from that at 210 cm⁻¹ (78% F and 16% Ni). The polar vibrations' mean frequency, weighted by what each adds and taken over inverse squares, is 97 cm⁻¹.", "The lowest optical vibration's kinetic energy is 42% F, 31% Ni and 27% Ba, and the highest one's 65% F and 34% Ni.", "The structure's symmetry forbids piezoelectricity.", "For comparison, the crystal was relaxed again and calculated wholly in PBEsol, with a U of 6.2 eV on Ni. Its volume there is 1.6% smaller. That gives a mean electronic permittivity of 2.74 and a static one of 15.5, with the lowest vibration at 68 cm⁻¹. That relaxation, and any run in PBEsol with phonons or Berry phases, count in this record's times, but not in its values.", "The remaining notes are on the crystal's structure and ground state.", "The crystal lies 6 meV per atom above another structure of this formula, one from our own calculations in space group P-3m1."]}, "run_times": {"this_property": ["r²SCAN+U finite-difference Γ-point phonons with their ground state (18 atoms, 36 k-points, spin-polarised): 11 min on 16 vCPUs (AMD EPYC).", "r²SCAN+U single point with Berry-phase polarisation, 6 runs (18 atoms, 4×4×4 k-mesh, spin-polarised): 96 s to 3.4 min each on 4 vCPUs (AMD EPYC), summing to 13 min.", "r²SCAN+U single point with Berry-phase polarisation, 7 runs (18 atoms, 4×4×4 k-mesh, spin-polarised): 48 to 84 s each on 16 vCPUs (AMD EPYC), summing to 7.3 min.", "HSE06 single point (18 atoms, 15 k-points, spin-polarised): 19 s on 16 vCPUs (AMD EPYC).", "HSE06 DFPT permittivity and Born charges with their ground state (18 atoms, 15 k-points, spin-polarised): 5.8 min on 32 vCPUs (AMD EPYC).", "PBEsol+U single point, 2 runs (18 atoms, spin-polarised): 19 s (36 k-points) and 30 s (160 k-points) on 4 vCPUs (AMD EPYC).", "PBEsol+U relaxation (18 atoms, 36 k-points, spin-polarised, 6 steps): 8 s on 16 vCPUs (AMD EPYC).", "PBEsol+U single point with band energies, 3 runs (18 atoms, 160 k-points, spin-polarised): from 12 s (bands at 7 k-points) to 18 s (bands at 64 k-points) on 16 vCPUs (AMD EPYC), summing to 43 s.", "PBEsol+U DFPT Γ-point phonons, permittivity and Born charges with their ground state (18 atoms, 36 k-points, spin-polarised): 5.5 min on 16 vCPUs (AMD EPYC).", "Together these used 11 vCPU-hours."]}}